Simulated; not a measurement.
{"material": "MgAl2", "structure_type": "space group I4_1/amd", "space_group": "I4_1/amd (141)", "method": "Plane-wave PAW DFT, on a perfect, fully ordered crystal. r²SCAN, PBEsol and RPBE each relaxed it at 0 K within its space group, and searched its primitive cell for a lower electronic or magnetic state. Each keeps its own lattice. The main method is r²SCAN, whose lattice and moments any further method takes, with no such search. Spin–orbit coupling is left out unless it's named. The linearised Boltzmann equation was solved with harmonic phonons and their couplings from density-functional perturbation theory. It leaves out thermal expansion, anharmonicity, defects, and scattering by other electrons or by spins. A mean resistivity is that of the mean conductivity. A mean free path is the Fermi surface's ρλ over the resistivity, unless it's weighted by the current.", "lab_check": "This method missed its lab check. At room temperature the main method differed from the measured phonon-limited resistivities of 10 compounds by a factor of 1.6 on average (7 too low). Studies of one compound can differ by 70%. It differed from 16 less certain values, most of which include defects' resistance, by a factor of 1.9 on average (15 too low).", "conventional_cell_by_method": {"r²SCAN": {"a_A": 4.1493, "c_A": 24.8787}, "PBEsol": {"a_A": 4.1569, "c_A": 24.9605}, "RPBE": {"a_A": 4.2156, "c_A": 25.3531}}, "primitive_cell_in_r²SCAN": {"vectors_A": [[-2.0747, 2.0747, 12.4393], [2.0747, -2.0747, 12.4393], [2.0747, 2.0747, -12.4393]], "fractional_sites": [["Mg", 0.4181, 0.4181, 0.0], ["Mg", 0.1681, 0.6681, 0.5], ["Mg", 0.3319, 0.8319, 0.5], ["Mg", 0.5819, 0.5819, 0.0], ["Al", 0.2504, 0.2504, 0.0], ["Al", 0.0004, 0.5004, 0.5], ["Al", 0.4996, 0.9996, 0.5], ["Al", 0.7496, 0.7496, 0.0], ["Al", 0.918, 0.918, 0.0], ["Al", 0.668, 0.168, 0.5], ["Al", 0.832, 0.332, 0.5], ["Al", 0.082, 0.082, 0.0]]}, "by_method": {"r²SCAN": {"resistivity_uohm_cm": {"295 K": {"along a": 5.37, "along c": 6.41, "mean": 5.67}, "373 K": {"along a": 7.01, "along c": 8.37, "mean": 7.41}, "673 K": {"along a": 13.2, "along c": 15.8, "mean": 14.0}}, "at_295_K": {"mean_free_path_nm": {"along a": 13.6, "along c": 12.9}, "current_weighted_mean_free_path_nm": {"along a": 14.3, "along c": 13.9}}, "on_the_0_K_Fermi_surface": {"electron_phonon_coupling": 0.46, "transport_coupling": {"along a": 0.409, "along c": 0.417}, "log_mean_phonon_meV": 22.6, "squared_plasma_energy_eV2": {"along a": 83.2, "along c": 71.2}}}, "PBEsol": {"resistivity_uohm_cm": {"295 K": {"along a": 5.43, "along c": 6.24, "mean": 5.68}, "373 K": {"along a": 7.08, "along c": 8.12, "mean": 7.4}, "673 K": {"along a": 13.3, "along c": 15.3, "mean": 13.9}}, "at_295_K": {"mean_free_path_nm": {"along a": 13.1, "along c": 12.7}, "current_weighted_mean_free_path_nm": {"along a": 13.8, "along c": 13.6}}, "on_the_0_K_Fermi_surface": {"electron_phonon_coupling": 0.461, "transport_coupling": {"along a": 0.404, "along c": 0.411}, "log_mean_phonon_meV": 21.5, "squared_plasma_energy_eV2": {"along a": 82.1, "along c": 72.8}}}, "RPBE": {"resistivity_uohm_cm": {"295 K": {"along a": 6.23, "along c": 7.08, "mean": 6.49}, "373 K": {"along a": 8.1, "along c": 9.2, "mean": 8.43}, "673 K": {"along a": 15.1, "along c": 17.2, "mean": 15.7}}, "at_295_K": {"mean_free_path_nm": {"along a": 11.8, "along c": 11.5}, "current_weighted_mean_free_path_nm": {"along a": 12.4, "along c": 12.3}}, "on_the_0_K_Fermi_surface": {"electron_phonon_coupling": 0.499, "transport_coupling": {"along a": 0.439, "along c": 0.446}, "log_mean_phonon_meV": 20.3, "squared_plasma_energy_eV2": {"along a": 78.7, "along c": 70.4}}}}, "mean_resistivity_at_295_K": {"range_across_methods_as_percent_of_their_mean": 14.0, "over_copper's_in_the_same_functional": {"r²SCAN": 3.42, "PBEsol": 3.5, "RPBE": 3.48}}, "convergence_in_r²SCAN_at_295_K": {"meshes": {"electrons": [20, 20, 20], "phonons": [4, 4, 4], "scattering": [16, 16, 16]}, "compared_with": {"electrons": [30, 30, 30], "phonons": [6, 6, 6], "scattering": [24, 24, 24]}, "largest_change_of_the_resistivity_along_an_axis_percent": -0.3}, "run_times": ["r²SCAN relaxation of the crystal, with a search for lower electronic states, in the DFT code (12 atoms): 609 s on 32 vCPUs (AMD EPYC 9755).", "relaxation of the crystal, with no result as it ran out of memory: 480 s on 32 vCPUs (Intel Xeon).", "PBEsol relaxation of the crystal, with a search for lower electronic states, in the DFT code (12 atoms): 49 s on one H100.", "RPBE relaxation of the crystal, with a search for lower electronic states, in the DFT code (12 atoms): 1,068 s on 32 vCPUs (Intel Xeon).", "r²SCAN phonons and phonon-limited resistivity, in the DFT code, 2 runs (12 atoms): 6,916 to 15,755 s each on 32 vCPUs (AMD EPYC, Intel Xeon).", "PBEsol phonons and phonon-limited resistivity, in the DFT code, 2 runs (12 atoms): 9,176 to 10,784 s each on 32 vCPUs (AMD EPYC 9755, Intel Xeon).", "RPBE phonons and phonon-limited resistivity, in the DFT code, 2 runs (12 atoms): 6,211 to 6,732 s each on 32 vCPUs (AMD EPYC, Intel Xeon).", "r²SCAN phonons and phonon-limited resistivity, in the DFT code (12 atoms): 2,945 s on one H100."]}